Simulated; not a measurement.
{"formula": "GaSbO3", "space_group": "Pcca", "property": "refractive index and optical absorption", "method": {"name": "r²SCAN by independent particles, moved to HSE06's gap, without excitons, local fields, phonons or spin–orbit coupling", "program": "dft", "known_error": "In our tests on 54 crystals with direct gaps over 1.2 eV, it missed the refractive index measured below the gap by 3% on average, while Abbe numbers were about a quarter too high, and absorption near the edge was often only half the measured."}, "notes": ["If p, d or f levels of Sb form a band edge, spin–orbit coupling mixes them, which can brighten a weak or forbidden transition, though not one that parity forbids, and can shrink the spread between polarisations.", "The onsets share the error of HSE06's gap. In our tests on 31 oxides and halides of Zn, Cd, Ga, In, Ge, Sn or Sb, HSE06's gap was nearly always narrower than the measured one, by 0.55 eV on average.", "Coordinates of k are in the reciprocal axes of the conventional cell.", "The remaining notes are on the crystal's structure and ground state.", "The gap in r²SCAN is typically 20 to 30% too narrow, by our tests."], "structure": {"cell": {"a": 5.338, "b": 5.042, "c": 9.947}, "sites": [["Ga", "4d", 0.25, 0, 0.142], ["Sb", "4e", 0.25, 0.5, 0.3973], ["O", "4c", 0, 0.1274, 0.25], ["O", "8f", 0.0929, 0.2726, 0.5441]], "relaxed_in": "r²SCAN", "starting_structure": "a guess, made by putting other elements into another crystal's structure, and relaxing or resizing it with learned potentials"}, "values": {"refractive_index_at_long_wavelengths": 2.12, "electronic_permittivity": 4.5, "refractive_index_at_589_nm": 2.2, "refractive_index_at_589_nm_by_polarisation": {"along a": 2.26, "along b": 2.23, "along c": 2.09}, "birefringence_at_long_wavelengths": 0.143, "birefringence_at_589_nm": 0.168, "abbe_number": null, "onset_of_direct_absorption_at_1_per_μm_eV": 3.37, "onset_above_band_gap_eV": 0.68, "onset_of_direct_absorption_at_10_per_μm_eV": 4.37, "direct_absorption_at_589_nm_per_μm": 0, "efficiency_of_an_ideal_solar_cell_0.5_μm_thick_by_direct_absorption_percent": 1.6}, "ground_state": {"method": "r²SCAN", "program": "dft", "energy_above_hull_meV_per_atom": 66, "magnetic_order": "none"}, "notes_on_the_results": {"notes": ["Every transition is moved up by 0.69 eV, which makes the least direct gap 2.69 eV, as in HSE06. That is also its band gap.", "The transition across r²SCAN's least direct gap, at the zone-boundary point k = (0, 0.5, 0), is forbidden or nearly so: its Kane energy 2|p|²/m is under 0.01 eV. The first transition at that point whose mean Kane energy is 1 eV or more lies 0.65 eV higher.", "Direct absorption that is under 1 per μm, but can still matter in a thick piece, begins at the least direct gap of 2.69 eV.", "Some polarisation reaches 1 per μm at 3.33 eV, and at 3.96 eV all of them do, a spread of 0.63 eV. By axis, it is first reached at 3.96 eV along a, 3.33 eV along b and 3.92 eV along c.", "Up to 10 eV, the mean ε₂, smoothed by 0.1 eV, has a peak of 5.2 at 6.6 eV.", "The mean index rises by 0.0607 from 656 to 486 nm, for an Abbe number of 19.7, which doesn't count, since the crystal absorbs at or near those wavelengths.", "Sunlight (AM1.5G) offers 4.1 mA/cm² above the band gap of 2.69 eV, of which a film 500 nm thick on a mirror, with no reflection at its front, absorbs 0.7. With only the radiative loss of a perfect absorber with that gap, a film's efficiency would be 1.6%."]}, "run_times": {"this_property": ["HSE06 single point with band energies (20 atoms, 54 k-points, bands at 4 k-points): 33 s on 16 vCPUs (AMD EPYC).", "r²SCAN single point with independent-particle optics (20 atoms, 64 k-points, 151 bands, k·p interpolation between the k-points): 75 s on 4 vCPUs (AMD EPYC).", "r²SCAN single point with independent-particle optics (20 atoms, 64 k-points, 1 k-point for the optics, 29 empty bands): 24 s on 4 vCPUs (AMD EPYC).", "Together these used 15 vCPU-minutes."]}}